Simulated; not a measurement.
{"formula": "K2Y2NpSe6", "space_group": "C2/m", "property": "band gap", "method": {"name": "HSE06, without phonons or spin–orbit coupling", "program": "dft", "known_error": "We have no test on such magnets, and in our tests on four magnetic dioxides of actinides HSE06 missed the measured gap by 0.3 eV on average."}, "notes": ["Whether the gap is direct is judged in the zone of the magnetic cell, which is twice as large as the crystal's primitive cell and folds its bands.", "Spin–orbit coupling, which is left out, splits a partly filled f shell, and may change this gap markedly.", "The remaining notes are on the crystal's structure and ground state.", "A partly filled 5f shell has several states in r²SCAN, and a calculation can end in one that is up to 0.1 eV per atom above the lowest, with another gap and another ranking of the magnetic orders.", "The ground state's moments on neptunium are the spins alone, without the orbital moments that spin–orbit coupling brings. The real moments on neptunium, and their order, may be quite different, or they may vanish.", "r²SCAN puts the filled 5f levels of neptunium too high and the empty ones too low, so the real gap may be much wider than r²SCAN's.", "r²SCAN+rVV10 can choose the wrong magnetic order, or give one to a crystal that really has none."], "caution": "The crystal's structure or ground state is in some doubt; see the notes after the results.", "values": {"band_gap_eV": 2.47, "gap_type": "indirect", "least_direct_gap_eV": 2.59, "band_gap_with_spin_orbit_eV": null}, "structure": {"cell": {"a": 7.175, "b": 12.411, "c": 8.04, "beta": 107.49}, "sites": [["K", "4g", 0, 0.1684, 0], ["Y", "4h", 0, 0.3335, 0.5], ["Np", "2c", 0, 0, 0.5], ["Se", "4i", 0.2602, 0, 0.296], ["Se", "8j", 0.2335, 0.1647, 0.7044]], "relaxed_in": "r²SCAN+rVV10", "starting_structure": "a calculated one from the Alexandria database"}, "ground_state": {"method": "r²SCAN+rVV10", "program": "dft", "energy_above_hull_meV_per_atom": 22, "band_gap_eV": 1.48, "band_gap_with_spin_orbit_eV": 1.31, "magnetic_order": "antiferromagnetic"}, "notes_on_the_results": {"notes": ["HSE06 with spin–orbit coupling isn't set up here for magnets. The change that the coupling makes in r²SCAN+rVV10 would leave a gap of 2.30 eV, but what it does to this partly filled shell there needn't hold in HSE06.", "The remaining notes are on the crystal's structure and ground state.", "The ground state's band edges weren't searched for again with spin–orbit coupling, so its gap with that may be too wide."]}, "run_times": {"this_property": ["HSE06 single point with band energies, 2 runs (22 atoms, 12 k-points, bands at 6 k-points, spin-polarised): 15 to 16 min each on 32 vCPUs (Intel Xeon).", "PBEsol+U single point, 2 runs (22 atoms, 4 k-points, spin-polarised): 43 s to 1.9 min each on 4 vCPUs (Intel Xeon).", "PBEsol+U search for the lowest filling of the orbitals (22 atoms, 4 k-points, spin-polarised, light settings): 3.9 min on 4 vCPUs (Intel Xeon).", "Together these used 17 vCPU-hours."]}}